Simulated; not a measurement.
{"formula": "CsRbAgP", "space_group": "Ama2", "property": "refractive index and optical absorption", "method": {"name": "r²SCAN+rVV10 by independent particles, moved to HSE06's gap, without excitons, local fields, phonons or spin–orbit coupling", "program": "dft", "known_error": "In our tests on 54 crystals with direct gaps over 1.2 eV, it missed the refractive index measured below the gap by 3% on average, while Abbe numbers were about a quarter too high, and absorption near the edge was often only half the measured."}, "notes": ["The onsets share the error of HSE06's gap. In our tests on 80 compounds of Cu or Ag, HSE06 missed the measured gap by 0.35 eV on average, and was usually too narrow.", "The remaining notes are on the crystal's structure and ground state.", "The gap in r²SCAN+rVV10 is typically 20 to 30% too narrow, by our tests."], "caution": "Some of these results are doubtful; see the notes after them.", "values": {"refractive_index_at_long_wavelengths": 2.52, "electronic_permittivity": 6.34, "refractive_index_at_589_nm": 3.12, "refractive_index_at_589_nm_by_polarisation": {"along a": 3.31, "along b": 3.38, "along c": 2.61}, "birefringence_at_long_wavelengths": 0.338, "birefringence_at_589_nm": 0.774, "abbe_number": null, "onset_of_direct_absorption_at_1_per_μm_eV": 2.06, "onset_above_band_gap_eV": 0.33, "onset_of_direct_absorption_at_10_per_μm_eV": 2.42, "direct_absorption_at_589_nm_per_μm": 1.9, "efficiency_of_an_ideal_solar_cell_0.5_μm_thick_by_direct_absorption_percent": 21.9}, "structure": {"cell": {"a": 6.175, "b": 7.91, "c": 10.572}, "sites": [["Cs", "4b", 0.25, 0.1419, 0], ["Rb", "4b", 0.25, 0.1425, 0.3406], ["Ag", "4a", 0, 0, 0.6726], ["P", "4b", 0.25, 0.2391, 0.6672]], "relaxed_in": "r²SCAN+rVV10", "starting_structure": "a calculated one from the Open Quantum Materials Database"}, "ground_state": {"method": "r²SCAN+rVV10", "program": "dft", "energy_above_hull_meV_per_atom": 9, "magnetic_order": "none"}, "notes_on_the_results": {"notes": ["Every transition is moved up by 0.40 eV, which makes the least direct gap 1.73 eV, as in HSE06. That is also its band gap.", "The transition across r²SCAN+rVV10's least direct gap, at Γ, is weak: its Kane energy 2|p|²/m is 0.30 eV, as a mean over polarisations (0.00 along a, 0.00 along b and 0.89 along c). The first transition at that point whose mean Kane energy is 1 eV or more lies 0.49 eV higher.", "Direct absorption that is under 1 per μm, but can still matter in a thick piece, begins at the least direct gap of 1.73 eV.", "Some polarisation reaches 1 per μm at 1.76 eV, and at 2.20 eV all of them do, a spread of 0.44 eV. By axis, it is first reached at 2.20 eV along a, 2.06 eV along b and 1.76 eV along c.", "Up to 9 eV, the mean ε₂, smoothed by 0.1 eV, has a peak of 8.8 at 3.7 eV.", "Light of 589 nm lies above the direct gap, so the index there is the real part of a complex one, which we haven't tested and which can change fast with the wavelength. The mean index rises by 0.5130 from 656 to 486 nm, for an Abbe number of 4.1, which doesn't count, since the crystal absorbs at or near those wavelengths.", "Sunlight (AM1.5G) offers 21.7 mA/cm² above the band gap of 1.73 eV, of which a film 500 nm thick on a mirror, with no reflection at its front, absorbs 16.7. With only the radiative loss of a perfect absorber with that gap, a film's efficiency would be 21.9%."]}, "run_times": {"this_property": ["HSE06 single point with band energies (8 atoms, 64 k-points, bands at 2 k-points): 38 s on 16 vCPUs (Intel Xeon).", "r²SCAN+rVV10 single point with independent-particle optics (8 atoms, 72 k-points, 36-point k-mesh for the optics, 88 bands, k·p interpolation between the k-points): 74 s on 4 vCPUs (Intel Xeon).", "r²SCAN+rVV10 single point with independent-particle optics (8 atoms, 72 k-points, 1 k-point for the optics, 14 empty bands): 32 s on 4 vCPUs (Intel Xeon).", "Together these used 17 vCPU-minutes."]}}